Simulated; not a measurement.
{"formula": "Mg6FeO8", "space_group": "Fm-3m", "property": "band gap and magnetic moments under pressure", "method": {"name": "r²SCAN+U (U = 2.5 eV on Fe), from cells of slightly less and more volume with the shape and atoms relaxed, at 0 K", "program": "dft", "known_error": "In our tests of r²SCAN on nine mostly stiff crystals without moments, the gap's dE/d ln V was on average 1.0 eV from the measured one and its dE/dP 7 meV per GPa, though a soft crystal's error per GPa can be many times that, and those tests say nothing of a magnet's slopes."}, "notes": ["The remaining notes are on the crystal's structure and ground state.", "In our tests on oxides, the gap in r²SCAN with a U missed measured ones by 0.5 eV on average, and was about as often too wide as too narrow.", "r²SCAN+U can choose the wrong magnetic order, or give one to a crystal that really has none."], "structure": {"cell": {"a": 8.35}, "sites": [["Mg", "24d", 0, 0.25, 0.25], ["Fe", "4a", 0, 0, 0], ["O", "8c", 0.25, 0.25, 0.25], ["O", "24e", 0.2282, 0, 0]], "relaxed_in": "r²SCAN+U (U = 2.5 eV on Fe)", "starting_structure": "a calculated one, made by putting other elements into a structure from the Materials Project or the Crystallography Open Database and relaxing it with the learned potential PET-OMat"}, "values": {"gap_slope_with_pressure_meV_per_GPa": 9.5, "gap_slope_with_log_volume_eV": -1.45, "least_direct_gap_slope_with_log_volume_eV": -1.45, "log_moment_slope_with_log_volume": 0.4, "hydrostatic_bulk_modulus_GPa": 153}, "ground_state": {"method": "r²SCAN+U", "program": "dft", "energy_above_hull_meV_per_atom": 19, "band_gap_eV": 2.07, "magnetic_order": "antiferromagnetic"}, "notes_on_the_results": {"notes": ["With 2% less and more volume (steps of 0.02 in ln V), and the shape and atoms relaxed, in the same magnetic order, the pressure changes by +3.18 and −2.94 GPa, which is a bulk modulus of 153 GPa.", "The r²SCAN+U gap changes by +29 meV when squeezed and by −29 meV when stretched, so dE/d ln V is −1.45 eV and dE/dP is 9.5 meV per GPa.", "The gap stays direct, so the least direct gap has nearly the same slope.", "The integral of the spin density's size, which is 0.17 μB per atom, changes by −0.78% when squeezed and by +0.82% when stretched, so d ln m/d ln V is 0.40."]}, "run_times": {"this_property": ["r²SCAN+U relaxation in a fixed cell, 7 runs (30 atoms, 150 k-points, spin-polarised): from 30 s (1 step) to 88 s (4 steps) on 16 vCPUs (AMD EPYC), summing to 5.8 min.", "r²SCAN+U single point with band energies, 3 runs (30 atoms, 150 k-points, bands at 55 k-points, spin-polarised): 29 to 33 s each on 16 vCPUs (AMD EPYC), summing to 92 s.", "Together these used 2.0 vCPU-hours."]}}